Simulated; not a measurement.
{"title": "Selective deposition: Ru(EtCp)₂ [bis(ethylcyclopentadienyl)ruthenium] on a layer of the inhibitor AcOH [acetic acid] on hydroxylated monoclinic ZrO₂(-111), with 4.5 bridging OH per nm²", "layer": {"each_molecule_binds_by": "AcOH + OH* → C₂H₃O₂* + H₂O", "molecules_in_the_full_cell": 6, "molecules_per_nm2": 4.5, "note": "The layer is taken as given here, whether or not it would form and last at a process's temperature."}, "notation": "A star marks what is bound to the surface, and an inhibitor's group is written as its formula in square brackets.", "series": [{"series": "Selective deposition: Ru(EtCp)₂ [bis(ethylcyclopentadienyl)ruthenium] on a layer of AcOH [acetic acid] on each surface", "what_changes": "the surface"}, {"series": "Selective deposition: each precursor on a layer of AcOH [acetic acid] on hydroxylated monoclinic ZrO₂(-111), with 4.5 bridging OH per nm²", "what_changes": "the precursor"}, {"series": "Selective deposition: Ru(EtCp)₂ [bis(ethylcyclopentadienyl)ruthenium] on a layer of each inhibitor on hydroxylated monoclinic ZrO₂(-111), with 4.5 bridging OH per nm²", "what_changes": "the inhibitor"}], "method": {"slab": "The slab was cut from the bulk crystal, with 3 trilayers, of which the lowest is held. Water was split on it, at places that were sought with the learned potential PET-MAD and ranked in r²SCAN+rVV10. Its back has the same ending, which is held too. Learned potentials proposed the layer's packing. For this record DFT relaxed all but the 45 held atoms of the slab's 156 (Zr₃₆C₁₂H₂₄O₈₄), in a periodic cell of 11.97 by 12.18 Å at 114° (1.33 nm²) that is 32.5 Å high. Those atoms and that height are the full layer's.", "dft": "Plane-wave PAW DFT, with a cutoff of 540 eV (around which the plane waves fade out), the Γ point alone, Gaussian smearing of 0.01 eV and a dipole correction. Each gas is one molecule in a box, at the same cutoff. Structures were converged on r²SCAN+rVV10's own forces, to 0.05 eV/Å, or at worst 0.1, unless a doubt says otherwise, by our optimiser, in which a learned potential only chooses the next point. Each energy is then a single point with a search for lower electronic states, magnetic ones included. The values in HSE06-D3(BJ), optB88-vdW, rev-vdW-DF2 and ωB97M-V are such single points on r²SCAN+rVV10's structures, and not those methods' own minima or saddles.", "search": "The structures were proposed by the potential PET-MAD (PET-MAD-S 1.6, learned from r²SCAN without spin), with D3(BJ) added. For binding, the whole precursor was dropped on the layer from up to 28 starts, and the lowest were briefly annealed with the layer. A reaction's own start counts as bound too, unless the potential's way in to it has a hump that would hinder it. A lower start behind such a hump is noted, or listed as a reaction if it binds by over 1.8 eV. Each search's energies count from the lowest, in DFT, of a few forms of the layer alone, among them any lower one that it had itself made. These reactions were searched, unless a note says otherwise: the sort that is fastest on the clean face and up to two others, at the roomiest places that the layer leaves, and the likeliest of a few sorts of attack on the inhibitor. For each, the precursor was lowered into the layer from up to 28 starts, held with its bonds half made, and annealed. The lowest structures were climbed to saddles, or scanned along those bonds. Where the top was low, the precursor was also drawn back out by stages, to look for a higher point on its way in. DFT then converged the best path's top and its products, but didn't follow the path between them. A saddle has a negative curvature in DFT along the reacting bonds, and may have soft unstable motions besides. Where none was reached, the top is a structure that springs held, without the springs' energy, which can lie above or below the true saddle. Where the way in has a top too, the values are for the one whose free energy at 500 K is estimated to be higher, and each rate takes whichever is higher by its own method and temperature. A second learned potential also annealed some of the best structures, and its structure is used where DFT found that clearly lower. A lower pose or path, or another reaction altogether, may exist.", "states": "All of these are r²SCAN+rVV10's, unless a key names another method. An atom's number is its place in the cell, and a bonded neighbour is any atom within about 1.3 times the sum of the covalent radii, which at a saddle can be a mere contact. Energies count from the surface before the step, with any arriving gas far away. A slab's gap and edges are those of the whole thin slab at its k-points, surface states and underside included, so they aren't the material's own. The dipole is the whole cell's, and is positive where its positive end is on top. The room above a site is the mean distance to the inhibitors' nearest heavy atom from points 1.5, 3 and 4.5 Å above it, each counted up to 6 Å. Positions are those of the precursor and the atoms that hold it, with the vacuum along +z.", "rates": "Rates are by transition-state theory, from each named method's energies on r²SCAN+rVV10's structures, with a value for each temperature. The spread is the range of the methods' logarithms. rev-vdW-DF2 and optB88-vdW are close kin, so their agreement shows little. Gases are ideal, with their translation, rigid rotation, symmetry number and spin. Estimated vibrations come from a rule of ours, which turns a gas's rigid motions into soft vibrations and is fitted to calculated ones, so their prefactors are only typical ones. On 919 calculated states, most of them outside that fit, it misses the free energy's thermal part by 12% on average (about 13-fold in a rate at 280 °C), and by far more with bulky ligands, so it's shifted to match a like calculated state where there is one. For a bulky precursor that is bonded or reacting on an insulator's layer, that shift instead comes from fits of ours to how tightly its structure is held, made on about 4,000 calculated states. With each face left out in turn, they miss those states' thermal part by 5% on average (about threefold in a rate at 250 °C). They're less sure in the most crowded states, and at a top that is no saddle. Every site is taken to cover 0.2 nm², to match the calculated one, to ignore its neighbours and to trap each molecule that strikes it while it's empty. Desorption follows from that by detailed balance. “At once” marks a constant over kT/h, about 10¹³ s⁻¹, where this theory fails and no spread is given. A reaction's rate is how fast an unreacted site is converted for good, if that were its only reaction. A product can fall back until its by-product leaves, or until a further step uses it up, which is assumed to take a second. Only the time that a site spends unreacted is counted, so a rate can exceed that step's. The rate includes the wait for a molecule, so it can't exceed the collisions, and methods that all reach that limit may still differ on the barrier. Tunnelling, other conformers and a weakly bound molecule's free gliding are left out, so the spread isn't the whole error. These are single steps on an ideal face, and not rates of growth."}, "known_errors": ["This method's transition states missed our check against measurements: r²SCAN+rVV10 put 18 of 19, mostly of small molecules on silicon and metals, lower against the gas than experiments do, and was off by 0.38 eV on average (76% of their mean size, or 3.7 decades in a rate at 250 °C), and rev-vdW-DF2 by 0.30 eV (59%). A second check judged r²SCAN+rVV10's mean errors by pass marks that we fixed beforehand. Its measurements are mostly of small molecules, and its desorptions mostly of weakly bound ones, near 200 K. The 55 free-energy barriers to desorption from metals were 22% off, mostly too high, which passes, but is no better than guessing one value for all (rev-vdW-DF2 was 30% off, mostly too low, and misses). Without Au and Ag r²SCAN+rVV10's error is 32%, which would miss. The 31 on bare oxides and graphite were 18% off, which passes (rev-vdW-DF2 was 29% off, and misses). The 20 prefactors of desorption were 1.5 decades off, mostly too high, which only just passes, but is no better than guessing one value for all. The 16 free-energy barriers to a first reaction on metals were 26% off, mostly too low, which misses (rev-vdW-DF2 was 26% off, mostly too low, and misses). The 14 free-energy barriers to a layer's decomposition on metals were 51% off, mostly too high, which misses, and is no better than guessing one value for all (rev-vdW-DF2 was 50% off, and misses). The worst was four times too high, in a perfect layer that left its fragments no free site, and 3 more layers gave no value. The 10 chances that a precursor reacts at a collision were 4.2 decades off, too high in 8, which misses, and is no better than guessing one value for all (rev-vdW-DF2 was 4.0 decades off, too high in 8, and misses). About half of those references are our estimates from the dose that saturates a face, whereas the calculation is for its best site. The 12 chances that H₂ or CH₄ reacts at a collision with a metal were 1.6 decades off, too high in 12, which passes (rev-vdW-DF2 was 1.0 decades off, too high in 10, and passes). The 43 full layers' densities were 27% off, which misses. On metals the outcome was right for 42 of 43 molecules that react on heating, and 18 of 27 that leave whole, which misses. Another 5 of its slowest cases hadn't ended. No rate was checked for a precursor of Mo, Ru or Hf, on a native oxide, or for any precursor on a layer.", "The layer is one packing in a small periodic cell, on an ideal slab, and a missing molecule repeats in every cell. A real layer has a range of gaps, and boundaries and dirt, and can spread aside to make room. A co-reactant can also change it, as by hydrolysing a silane's remaining ligands. So these numbers don't say whether a real film grows. No barrier in a layer has been checked against a measurement.", "Forty cases on layers were searched again, from another seed and with twice the effort. In r²SCAN+rVV10, 76 bound states moved by 0.06 eV on average (5% of the binding), and three were lower by 0.2 to 0.9 eV. 126 reactions' tops moved by 0.15 eV (13% of their mean distance from the gas's level): 12 were lower by 0.2 to 1.3 eV, and 14 higher by 0.2 to 1.0. So the fastest rate at 250 °C moved over a hundredfold on 17 of 75 faces. Both searches share their potentials and their rules for sites, and can miss the same path.", "Outside the rates, energies are electronic ones, extrapolated to no smearing, with no zero-point, thermal or entropy terms and no spin–orbit coupling. They hold for this slab and coverage, and the slab's size wasn't varied for this case.", "These are calculated steps on ideal slabs, and no forecast of whether or where a film grows, even where the methods agree. A rule that we built on such steps called 22 of 50 published cases of selective deposition rightly (44%), where always saying “no selectivity” gets 25."], "on_the_full_layer": {"the_layer_alone": {"room_above_the_roomiest_site_Å": 3.0, "gap_eV": {"r²SCAN+rVV10": 4.44, "HSE06-D3(BJ)": 5.55}, "band_edges_from_the_vacuum_eV": {"r²SCAN+rVV10": {"highest_filled": -5.7, "lowest_empty": -1.26}, "HSE06-D3(BJ)": {"highest_filled": -6.39, "lowest_empty": -0.85}}, "dipole_e_Å": 0.61}, "binding": {"value": {"quantity": "adsorption energy of the whole precursor, which is negative where it binds", "eV": {"r²SCAN+rVV10": -0.97, "HSE06-D3(BJ)": -1.03, "optB88-vdW": -1.14, "rev-vdW-DF2": -0.82, "ωB97M-V": -1.11}, "agreement": "The slab's 5 methods with dispersion agree on the sign, and span 0.32 eV, or 33% of r²SCAN+rVV10's value."}, "held_by": "no bond or hydrogen bond, going by distances", "shortest_distances_Å": {"its H to an inhibitor's O": 2.42}, "height_of_its_Ru_above_the_undisturbed_layer's_highest_heavy_atom_Å": 2.3, "bader_charge_of_the_bound_molecule_e": 0.02}, "reactions": [{"sort": "an attack at the O that anchors the inhibitor, with a ligand going to the face's Zr", "equation": "[C₂H₃O₂]* + Ru(EtCp)₂ → EtCp* + [C₂H₃O₂]Ru(EtCp)*", "outcome": "Its products didn't keep their bonds as DFT relaxed them."}], "not_searched": ["The layer leaves no site for exchange of its EtCp with the face's O–H.", "The clean face's reaction Ru(EtCp)₂ → Ru(EtCp)* + EtCp* wasn't searched here."], "rates": {"celsius": [150, 250, 350], "gas_pressure_Pa": 10, "log10_collisions_with_a_site_per_second": [4.2, 4.1, 4.1], "the_whole_molecule": {"vibrations": "estimated", "entropy_of_adsorption_J_per_mol_K_at_250_C_and_1_bar": -198, "desorption": {"log10_prefactor_per_second_at_250_C": 18.2, "arrhenius_activation_energy_eV_at_250_C": {"r²SCAN+rVV10": 0.86, "rev-vdW-DF2": 0.7, "optB88-vdW": 1.03, "HSE06-D3(BJ)": 0.92, "ωB97M-V": 1.0}, "log10_rate_constant_per_second": {"r²SCAN+rVV10": [8.0, 10.0, 11.3], "rev-vdW-DF2": [9.9, 11.5, 12.6], "optB88-vdW": [6.0, 8.4, 9.9], "HSE06-D3(BJ)": [7.3, 9.4, 10.8], "ωB97M-V": [6.3, 8.6, 10.2], "spread": [3.9, 3.1, 2.7]}}, "log10_share_of_sites_taken_if_it_did_not_react": {"r²SCAN+rVV10": [-3.8, -5.8, -7.2], "rev-vdW-DF2": [-5.7, -7.3, -8.5], "optB88-vdW": [-1.8, -4.2, -5.8], "HSE06-D3(BJ)": [-3.1, -5.3, -6.7], "ωB97M-V": [-2.2, -4.5, -6.1], "spread": [3.9, 3.1, 2.7]}}}, "notes_on_the_results": {"doubts": ["No reaction with lasting products was found, which doesn't show that there is none."]}}, "on_the_layer_with_one_molecule_missing": {"the_layer_alone": {"room_above_the_roomiest_site_Å": 3.8, "gap_eV": {"r²SCAN+rVV10": 4.42, "HSE06-D3(BJ)": 5.53}, "band_edges_from_the_vacuum_eV": {"r²SCAN+rVV10": {"highest_filled": -5.74, "lowest_empty": -1.32}, "HSE06-D3(BJ)": {"highest_filled": -6.44, "lowest_empty": -0.91}}, "dipole_e_Å": 0.57}, "binding": {"value": {"quantity": "adsorption energy of the whole precursor, which is negative where it binds", "eV": {"r²SCAN+rVV10": -1.14, "HSE06-D3(BJ)": -1.25, "optB88-vdW": -1.3, "rev-vdW-DF2": -0.91, "ωB97M-V": -1.33}, "agreement": "The slab's 5 methods with dispersion agree on the sign, and span 0.42 eV, or 37% of r²SCAN+rVV10's value."}, "held_by": "no bond or hydrogen bond, going by distances", "shortest_distances_Å": {"its C to the face's Zr": 2.99}, "height_of_its_Ru_above_the_undisturbed_layer's_highest_heavy_atom_Å": 1.0, "bader_charge_of_the_bound_molecule_e": 0.03}, "reactions": [{"sort": "exchange of its EtCp with the face's O–H", "equation": "O–H* + Ru(EtCp)₂ → O–Ru(EtCp)* + EtCpH", "outcome": "DFT converged a saddle, which in the learned potential leads from the whole precursor to the products. On the way in between the inhibitors, the potential found no hump that lay above both its own top of the reaction and a level 1.1 eV under the gas.", "values": [{"quantity": "energy of the saddle, from the layer and the gas apart", "eV": {"r²SCAN+rVV10": 1.93, "HSE06-D3(BJ)": 2.03, "optB88-vdW": 1.58, "rev-vdW-DF2": 2.07, "ωB97M-V": 2.13}, "agreement": "The slab's 5 methods with dispersion agree on the sign, and span 0.55 eV, or 28% of r²SCAN+rVV10's value."}, {"quantity": "barrier, from the bound precursor to the saddle", "eV": {"r²SCAN+rVV10": 3.06, "HSE06-D3(BJ)": 3.28, "optB88-vdW": 2.88, "rev-vdW-DF2": 2.98, "ωB97M-V": 3.46}, "agreement": "The slab's 5 methods with dispersion span 0.58 eV, or 19% of r²SCAN+rVV10's value."}, {"quantity": "that top less the same reaction's on the clean face, each from its own reactants apart, in its own cell and at its own best site, which needn't be the same one", "eV": {"r²SCAN+rVV10": 1.14, "HSE06-D3(BJ)": 1.25, "optB88-vdW": 1.04, "rev-vdW-DF2": 1.19, "ωB97M-V": 1.12}, "agreement": "The slab's 5 methods with dispersion agree on the sign, and span 0.21 eV, or 18% of r²SCAN+rVV10's value."}, {"quantity": "reaction energy with all the products on the surface, from the layer and the gas apart", "eV": {"r²SCAN+rVV10": 1.06, "HSE06-D3(BJ)": 1.19, "optB88-vdW": 0.74, "rev-vdW-DF2": 1.28, "ωB97M-V": 1.09}, "agreement": "The slab's 5 methods with dispersion agree on the sign, and span 0.54 eV, or 51% of r²SCAN+rVV10's value."}, {"quantity": "reaction energy with its last product in the gas, from the layer and the gas apart", "eV": {"r²SCAN+rVV10": 1.47, "HSE06-D3(BJ)": 1.49, "optB88-vdW": 1.32, "rev-vdW-DF2": 1.62, "ωB97M-V": 1.49}, "agreement": "The slab's 5 methods with dispersion agree on the sign, and span 0.30 eV, or 20% of r²SCAN+rVV10's value."}], "states": [{"state": "the reaction's top", "energy_eV": 1.93, "lengths_Å": {"H116–C153": 1.33, "Ru152–O115": 3.13, "O115–H116": 1.34, "Ru152–C153": 2.64, "Ru152–C154": 3.23, "Ru152–C157": 3.13, "Ru152–C158": 2.44, "Ru152–C159": 2.18}, "height_of_its_Ru_above_the_undisturbed_layer's_highest_heavy_atom_Å": 0.0, "bonded_neighbours_Å": {"O115": "Zr93 2.04, Zr104 2.09", "H116": "C153 1.33", "Ru152": "C173 2.10, C174 2.11, C169 2.11, C170 2.13, C175 2.14, C159 2.18, C158 2.44, O134 2.22", "C153": "H160 1.09, H116 1.33, C154 1.48, C159 1.48"}, "bader_charges_e": {"O115": -1.25, "H116": 0.39, "Ru152": 0.82, "C153": -0.23}, "gap_eV": {"r²SCAN+rVV10": 2.29, "HSE06-D3(BJ)": 3.43}, "dipole_e_Å": 0.76}, {"state": "the products on the surface", "energy_eV": 1.06, "lengths_Å": {"H116–C153": 1.1, "Ru152–O115": 2.21, "O115–H116": 3.27, "Ru152–C153": 3.15, "Ru152–C154": 3.64, "Ru152–C157": 3.26, "Ru152–C158": 2.29, "Ru152–C159": 2.17}, "height_of_its_Ru_above_the_undisturbed_layer's_highest_heavy_atom_Å": -0.7, "bonded_neighbours_Å": {"O115": "Zr93 2.04, Zr104 2.11, Ru152 2.21", "H116": "C153 1.10", "Ru152": "C173 2.13, C174 2.16, C169 2.16, C159 2.17, C170 2.18, C175 2.20, C158 2.29, O134 2.19, O115 2.21", "C153": "H116 1.10, H160 1.10, C154 1.50, C159 1.51"}, "bader_charges_e": {"O115": -1.23, "H116": 0.03, "Ru152": 0.94, "C153": 0.0}, "gap_eV": {"r²SCAN+rVV10": 2.56, "HSE06-D3(BJ)": 3.74}, "dipole_e_Å": 0.8}, {"state": "the surface without what leaves", "energy_eV": 1.47, "lengths_Å": {"Ru152–O115": 2.17}, "height_of_its_Ru_above_the_undisturbed_layer's_highest_heavy_atom_Å": -1.6, "bonded_neighbours_Å": {"O115": "Zr93 2.05, Zr104 2.08, Ru152 2.17", "Ru152": "C173 2.08, C170 2.11, C174 2.12, C169 2.13, C175 2.14, O115 2.17, O106 2.19, O134 2.22"}, "bader_charges_e": {"O115": -1.24, "Ru152": 0.91}, "gap_eV": {"r²SCAN+rVV10": 2.53, "HSE06-D3(BJ)": 3.67}, "dipole_e_Å": 0.61}], "positions_Å": {"the reaction's top": "Zr93 7.77 5.53 14.10; Zr104 5.10 7.25 14.81; O115 6.77 6.34 15.68; H116 7.26 6.73 16.86; Ru152 5.65 5.91 18.57; C153 7.68 7.46 17.88; C154 8.71 6.92 18.79; C155 10.02 6.38 18.33; C156 10.91 7.44 17.68; C157 8.21 6.91 20.06; C158 6.86 7.42 20.06; C159 6.56 7.88 18.77; H160 8.01 8.21 17.16; H161 9.83 5.59 17.60; H162 10.54 5.93 19.18; H163 11.79 6.98 17.21; H164 10.37 8.03 16.94; H165 11.27 8.16 18.42; H166 8.72 6.50 20.92; H167 6.27 7.63 20.94; H168 5.80 8.60 18.50; C169 4.51 4.45 19.57; C170 5.86 4.44 20.09; C171 6.23 4.55 21.53; C172 6.19 3.18 22.21; C173 6.73 4.17 18.99; C174 5.92 3.97 17.81; C175 4.56 4.11 18.18; H176 3.62 4.62 20.16; H177 5.54 5.24 22.03; H178 7.23 4.98 21.62; H179 6.90 2.50 21.74; H180 6.45 3.26 23.27; H181 5.20 2.74 22.13; H182 7.81 4.18 19.03; H183 6.30 3.82 16.81; H184 3.71 4.11 17.50"}}, {"sort": "an attack at the O that anchors the inhibitor, with a ligand going to the face's Zr", "equation": "[C₂H₃O₂]* + Ru(EtCp)₂ → EtCp* + [C₂H₃O₂]Ru(EtCp)*", "outcome": "Its products didn't keep their bonds as DFT relaxed them."}], "not_searched": ["The clean face's reaction Ru(EtCp)₂ → Ru(EtCp)* + EtCp* wasn't searched here."], "rates": {"celsius": [150, 250, 350], "gas_pressure_Pa": 10, "log10_collisions_with_a_site_per_second": [4.2, 4.1, 4.1], "the_whole_molecule": {"vibrations": "estimated", "entropy_of_adsorption_J_per_mol_K_at_250_C_and_1_bar": -198, "desorption": {"log10_prefactor_per_second_at_250_C": 18.2, "arrhenius_activation_energy_eV_at_250_C": {"r²SCAN+rVV10": 1.02, "rev-vdW-DF2": 0.79, "optB88-vdW": 1.19, "HSE06-D3(BJ)": 1.13, "ωB97M-V": 1.22}, "log10_rate_constant_per_second": {"r²SCAN+rVV10": [6.0, 8.4, 10.0], "rev-vdW-DF2": [8.8, 10.6, 11.8], "optB88-vdW": [4.1, 6.8, 8.6], "HSE06-D3(BJ)": [4.7, 7.3, 9.1], "ωB97M-V": [3.7, 6.5, 8.4], "spread": [5.1, 4.1, 3.4]}}, "log10_share_of_sites_taken_if_it_did_not_react": {"r²SCAN+rVV10": [-1.9, -4.3, -5.9], "rev-vdW-DF2": [-4.6, -6.5, -7.7], "optB88-vdW": [-0.3, -2.7, -4.5], "HSE06-D3(BJ)": [-0.7, -3.2, -5.0], "ωB97M-V": [-0.1, -2.4, -4.3], "spread": [4.5, 4.1, 3.4]}}, "reactions": [{"equation": "O–H* + Ru(EtCp)₂ → O–Ru(EtCp)* + EtCpH", "vibrations": "estimated", "over_its_transition_state_from_the_bound_molecule": {"log10_prefactor_per_second_at_250_C": 12.7, "arrhenius_activation_energy_eV_at_250_C": {"r²SCAN+rVV10": 2.93, "rev-vdW-DF2": 2.85, "optB88-vdW": 2.75, "HSE06-D3(BJ)": 3.15, "ωB97M-V": 3.34}, "log10_rate_constant_per_second": {"r²SCAN+rVV10": [-22.3, -15.6, -11.0], "rev-vdW-DF2": [-21.3, -14.8, -10.4], "optB88-vdW": [-20.0, -13.8, -9.5], "HSE06-D3(BJ)": [-24.8, -17.7, -12.8], "ωB97M-V": [-27.0, -19.4, -14.3], "spread": [7.0, 5.6, 4.8]}}, "log10_reverse_rate_constant_per_second": {"r²SCAN+rVV10": [4.6, 6.3, 7.5], "rev-vdW-DF2": [5.5, 7.0, 8.1], "optB88-vdW": [5.1, 6.7, 7.8], "HSE06-D3(BJ)": [5.0, 6.6, 7.7], "ωB97M-V": [2.6, 4.7, 6.1], "spread": [2.9, 2.3, 2.0]}, "desorption_of_its_by_product": "at once", "log10_chance_that_a_colliding_molecule_reacts_before_it_leaves": {"r²SCAN+rVV10": [-28.3, -24.0, -21.0], "rev-vdW-DF2": [-30.1, -25.4, -22.2], "optB88-vdW": [-24.1, -20.6, -18.2], "HSE06-D3(BJ)": [-29.6, -25.0, -21.9], "ωB97M-V": [-30.7, -26.0, -22.7], "spread": [6.6, 5.4, 4.5]}, "log10_rate_per_site_per_second": {"r²SCAN+rVV10": [-24.1, -19.8, -16.9], "rev-vdW-DF2": [-25.9, -21.3, -18.1], "optB88-vdW": [-20.3, -16.5, -14.1], "HSE06-D3(BJ)": [-25.5, -20.9, -17.8], "ωB97M-V": [-27.2, -21.8, -18.6], "spread": [6.9, 5.3, 4.5]}}]}}, "notes_on_the_results": {"doubts": ["Every OH bridges two Zr, whereas half of those on the like face of HfO₂ are terminal, so the two differ in their sites as well as their cation."]}, "run_times": ["annealing of the layer with the learned potential PET-MAD and D3(BJ), 2 runs (151 to 156 atoms): 557 to 695 s each on 16 vCPUs (AMD EPYC).", "search for the precursor's poses on the layer with the learned potential PET-MAD and D3(BJ), 2 runs (184 to 189 atoms): 1,186 to 1,402 s each on 16 vCPUs (AMD EPYC).", "search for the precursor's reaction in the layer with the learned potential PET-MAD and D3(BJ), 3 runs (184 to 189 atoms): 4,290 to 5,013 s each on 16 vCPUs (AMD EPYC).", "r²SCAN+rVV10 relaxation of a molecule in the DFT code, with the learned potential PET-MAD choosing the steps, 2 runs (33 atoms): 48 to 336 s each on 16 vCPUs (AMD EPYC).", "r²SCAN+rVV10 single point of a molecule in the DFT code, with a search for lower electronic states (33 atoms): 36 s on 16 vCPUs (AMD EPYC).", "r²SCAN+rVV10 relaxation, with the learned potential PET-MAD choosing the steps, 15 runs (151 to 189 atoms): 29 to 536 s each on 16 vCPUs (AMD EPYC, Intel Xeon).", "anneals by molecular dynamics, and relaxations with a learned potential, and not DFT, 3 runs (184 to 189 atoms): 155 to 222 s each on one shared H100.", "r²SCAN+rVV10 single point, with a search for lower electronic states, 7 runs (151 to 189 atoms): 147 to 823 s each on 16 vCPUs (AMD EPYC, Intel Xeon).", "rev-vdW-DF2 single point, with a search for lower electronic states, 3 runs (151 to 189 atoms): 83 to 129 s each on 16 vCPUs (AMD EPYC).", "optB88-vdW single point, with a search for lower electronic states, 3 runs (151 to 189 atoms): 57 to 104 s each on 16 vCPUs (AMD EPYC).", "HSE06-D3(BJ) single point, with a search for lower electronic states, 3 runs (151 to 189 atoms): 25 to 28 s each on one H200.", "ωB97M-V single point, with a search for lower electronic states, 3 runs (151 to 189 atoms): 41 to 58 s each on one H200.", "rev-vdW-DF2 single point of a molecule in the DFT code, with a search for lower electronic states (33 atoms): 32 s on 16 vCPUs (AMD EPYC).", "optB88-vdW single point of a molecule in the DFT code, with a search for lower electronic states (33 atoms): 22 s on 16 vCPUs (AMD EPYC).", "HSE06-D3(BJ) single point of a molecule in the DFT code, with a search for lower electronic states (33 atoms): 10 s on one H200.", "ωB97M-V single point of a molecule in the DFT code, with a search for lower electronic states (33 atoms): 20 s on one H200.", "r²SCAN+rVV10 search for a saddle in the DFT code, with the learned potential PET-MAD choosing the steps, 2 runs (184 atoms): 341 to 444 s each on 16 vCPUs (AMD EPYC).", "r²SCAN+rVV10 relaxation of a molecule in the DFT code, with the learned potential PET-MAD choosing the steps (17 atoms): 26 s on 8 vCPUs (AMD EPYC).", "r²SCAN+rVV10 single point of a molecule in the DFT code, with a search for lower electronic states (17 atoms): 52 s on 8 vCPUs (AMD EPYC).", "rev-vdW-DF2 single point of a molecule in the DFT code, with a search for lower electronic states (17 atoms): 24 s on 8 vCPUs (AMD EPYC).", "optB88-vdW single point of a molecule in the DFT code, with a search for lower electronic states (17 atoms): 18 s on 8 vCPUs (AMD EPYC).", "HSE06-D3(BJ) single point of a molecule in the DFT code, with a search for lower electronic states (17 atoms): 34 s on 8 vCPUs (AMD EPYC).", "ωB97M-V single point of a molecule in the DFT code, with a search for lower electronic states (17 atoms): 67 s on 8 vCPUs (AMD EPYC).", "rev-vdW-DF2 single points on 4 structures in the DFT code, with a search for lower electronic states (184 atoms): 377 s on 16 vCPUs (AMD EPYC).", "optB88-vdW single points on 4 structures in the DFT code, with a search for lower electronic states (184 atoms): 335 s on 16 vCPUs (AMD EPYC).", "HSE06-D3(BJ) single points on 4 structures in the DFT code, with a search for lower electronic states (184 atoms): 113 s on one H200.", "ωB97M-V single points on 4 structures in the DFT code, with a search for lower electronic states (184 atoms): 232 s on one H200."]}